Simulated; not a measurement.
{"formula": "ZnS", "space_group": "P3m1", "property": "electric field gradients and quadrupole couplings", "method": {"name": "r²SCAN", "program": "dft", "known_error": "In our tests on 74 crystals, 83 quadrupole couplings of various elements lay typically 10% from the measured ones, and within 25% four times in five, though small ones can be far off."}, "notes": ["The gradients are for atoms at rest. Vzz is the tensor's principal value of largest size. A coupling is the size of eQVzz/h, for the isotope's tabulated quadrupole moment Q (Stone, IAEA, INDC(NDS)-0833, 2021). A site's number counts its element's sites in the structure's order.", "The remaining notes are on the crystal's structure and ground state.", "The gap in r²SCAN is typically 20 to 30% too narrow, by our tests."], "values": {"sites": {"Zn1": {"Vzz_1e21_V_per_m2": 0.041, "asymmetry": 0.0, "Vzz_axis": "along c (towards a neighbouring S)", "isotope": "67Zn", "quadrupole_coupling_size_MHz": 0.122, "highest_NQR_line_MHz": 0.037}, "Zn2": {"Vzz_1e21_V_per_m2": -0.007, "asymmetry": 0.0, "Vzz_axis": "along c (towards a neighbouring S)", "isotope": "67Zn", "quadrupole_coupling_size_MHz": 0.021, "highest_NQR_line_MHz": 0.006}, "Zn3": {"Vzz_1e21_V_per_m2": -0.033, "asymmetry": 0.0, "Vzz_axis": "along c (towards a neighbouring S)", "isotope": "67Zn", "quadrupole_coupling_size_MHz": 0.096, "highest_NQR_line_MHz": 0.029}, "Zn4": {"Vzz_1e21_V_per_m2": -0.06, "asymmetry": 0.0, "Vzz_axis": "along c (towards a neighbouring S)", "isotope": "67Zn", "quadrupole_coupling_size_MHz": 0.176, "highest_NQR_line_MHz": 0.053}, "Zn5": {"Vzz_1e21_V_per_m2": 0.023, "asymmetry": 0.0, "Vzz_axis": "along c (towards a neighbouring S)", "isotope": "67Zn", "quadrupole_coupling_size_MHz": 0.068, "highest_NQR_line_MHz": 0.02}, "Zn6": {"Vzz_1e21_V_per_m2": -0.038, "asymmetry": 0.0, "Vzz_axis": "along c (towards a neighbouring S)", "isotope": "67Zn", "quadrupole_coupling_size_MHz": 0.113, "highest_NQR_line_MHz": 0.034}, "Zn7": {"Vzz_1e21_V_per_m2": -0.009, "asymmetry": 0.0, "Vzz_axis": "along c (towards a neighbouring S)", "isotope": "67Zn", "quadrupole_coupling_size_MHz": 0.025, "highest_NQR_line_MHz": 0.008}, "Zn8": {"Vzz_1e21_V_per_m2": 0.053, "asymmetry": 0.0, "Vzz_axis": "along c (towards a neighbouring S)", "isotope": "67Zn", "quadrupole_coupling_size_MHz": 0.157, "highest_NQR_line_MHz": 0.047}, "Zn9": {"Vzz_1e21_V_per_m2": 0.025, "asymmetry": 0.0, "Vzz_axis": "along c (towards a neighbouring S)", "isotope": "67Zn", "quadrupole_coupling_size_MHz": 0.075, "highest_NQR_line_MHz": 0.023}, "Zn10": {"Vzz_1e21_V_per_m2": -0.062, "asymmetry": 0.0, "Vzz_axis": "along c (towards a neighbouring S)", "isotope": "67Zn", "quadrupole_coupling_size_MHz": 0.183, "highest_NQR_line_MHz": 0.055}, "Zn11": {"Vzz_1e21_V_per_m2": 0.043, "asymmetry": 0.0, "Vzz_axis": "along c (towards a neighbouring S)", "isotope": "67Zn", "quadrupole_coupling_size_MHz": 0.126, "highest_NQR_line_MHz": 0.038}, "Zn12": {"Vzz_1e21_V_per_m2": 0.057, "asymmetry": 0.0, "Vzz_axis": "along c (towards a neighbouring S)", "isotope": "67Zn", "quadrupole_coupling_size_MHz": 0.168, "highest_NQR_line_MHz": 0.051}, "Zn13": {"Vzz_1e21_V_per_m2": 0.041, "asymmetry": 0.0, "Vzz_axis": "along c (towards a neighbouring S)", "isotope": "67Zn", "quadrupole_coupling_size_MHz": 0.12, "highest_NQR_line_MHz": 0.036}, "Zn14": {"Vzz_1e21_V_per_m2": 0.053, "asymmetry": 0.0, "Vzz_axis": "along c (towards a neighbouring S)", "isotope": "67Zn", "quadrupole_coupling_size_MHz": 0.157, "highest_NQR_line_MHz": 0.047}, "S1": {"Vzz_1e21_V_per_m2": 0.076, "asymmetry": 0.0, "isotope": "33S", "quadrupole_coupling_size_MHz": 0.128, "highest_NQR_line_MHz": 0.064}, "S2": {"Vzz_1e21_V_per_m2": 0.28, "asymmetry": 0.0, "isotope": "33S", "quadrupole_coupling_size_MHz": 0.471, "highest_NQR_line_MHz": 0.236}, "S3": {"Vzz_1e21_V_per_m2": 0.21, "asymmetry": 0.0, "isotope": "33S", "quadrupole_coupling_size_MHz": 0.359, "highest_NQR_line_MHz": 0.179}, "S4": {"Vzz_1e21_V_per_m2": 0.21, "asymmetry": 0.0, "isotope": "33S", "quadrupole_coupling_size_MHz": 0.353, "highest_NQR_line_MHz": 0.176}, "S5": {"Vzz_1e21_V_per_m2": 0.013, "asymmetry": 0.0, "isotope": "33S", "quadrupole_coupling_size_MHz": 0.023, "highest_NQR_line_MHz": 0.011}, "S6": {"Vzz_1e21_V_per_m2": 0.27, "asymmetry": 0.0, "isotope": "33S", "quadrupole_coupling_size_MHz": 0.456, "highest_NQR_line_MHz": 0.228}, "S7": {"Vzz_1e21_V_per_m2": 0.29, "asymmetry": 0.0, "isotope": "33S", "quadrupole_coupling_size_MHz": 0.48, "highest_NQR_line_MHz": 0.24}, "S8": {"Vzz_1e21_V_per_m2": 0.019, "asymmetry": 0.0, "isotope": "33S", "quadrupole_coupling_size_MHz": 0.032, "highest_NQR_line_MHz": 0.016}, "S9": {"Vzz_1e21_V_per_m2": 0.015, "asymmetry": 0.0, "isotope": "33S", "quadrupole_coupling_size_MHz": 0.025, "highest_NQR_line_MHz": 0.012}, "S10": {"Vzz_1e21_V_per_m2": 0.21, "asymmetry": 0.0, "isotope": "33S", "quadrupole_coupling_size_MHz": 0.347, "highest_NQR_line_MHz": 0.173}, "S11": {"Vzz_1e21_V_per_m2": 0.088, "asymmetry": 0.0, "isotope": "33S", "quadrupole_coupling_size_MHz": 0.148, "highest_NQR_line_MHz": 0.074}, "S12": {"Vzz_1e21_V_per_m2": 0.024, "asymmetry": 0.0, "isotope": "33S", "quadrupole_coupling_size_MHz": 0.04, "highest_NQR_line_MHz": 0.02}, "S13": {"Vzz_1e21_V_per_m2": 0.086, "asymmetry": 0.0, "isotope": "33S", "quadrupole_coupling_size_MHz": 0.145, "highest_NQR_line_MHz": 0.072}, "S14": {"Vzz_1e21_V_per_m2": 0.018, "asymmetry": 0.0, "isotope": "33S", "quadrupole_coupling_size_MHz": 0.031, "highest_NQR_line_MHz": 0.015}}}, "structure": {"cell": {"a": 3.809, "c": 43.622}, "sites": [["Zn", "1a", 0, 0, 0], ["Zn", "1a", 0, 0, 0.143], ["Zn", "1a", 0, 0, 0.2861], ["Zn", "1a", 0, 0, 0.5003], ["Zn", "1a", 0, 0, 0.7144], ["Zn", "1b", "1/3", "2/3", 0.0714], ["Zn", "1b", "1/3", "2/3", 0.2145], ["Zn", "1b", "1/3", "2/3", 0.3575], ["Zn", "1b", "1/3", "2/3", 0.6431], ["Zn", "1b", "1/3", "2/3", 0.8572], ["Zn", "1c", "2/3", "1/3", 0.4289], ["Zn", "1c", "2/3", "1/3", 0.5718], ["Zn", "1c", "2/3", "1/3", 0.7858], ["Zn", "1c", "2/3", "1/3", 0.9287], ["S", "1a", 0, 0, 0.0535], ["S", "1a", 0, 0, 0.1966], ["S", "1a", 0, 0, 0.3397], ["S", "1a", 0, 0, 0.5539], ["S", "1a", 0, 0, 0.7679], ["S", "1b", "1/3", "2/3", 0.125], ["S", "1b", "1/3", "2/3", 0.2681], ["S", "1b", "1/3", "2/3", 0.411], ["S", "1b", "1/3", "2/3", 0.6966], ["S", "1b", "1/3", "2/3", 0.9108], ["S", "1c", "2/3", "1/3", 0.4823], ["S", "1c", "2/3", "1/3", 0.6253], ["S", "1c", "2/3", "1/3", 0.8393], ["S", "1c", "2/3", "1/3", 0.9822]], "relaxed_in": "r²SCAN", "starting_structure": "a calculated one from the Materials Project"}, "ground_state": {"method": "r²SCAN", "program": "dft", "energy_above_hull_meV_per_atom": 0, "magnetic_order": "none"}, "run_times": {"this_property": ["r²SCAN single point with electric field gradients (28 atoms, 100 k-points): 14 s on 16 vCPUs (AMD EPYC)."]}}